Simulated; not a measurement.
{"material": "I4₁/a NbO₂(121) on Immm CsS(010)", "family": "junctions of semiconductors and insulators", "design": {"substrate": "CsS", "film": "NbO2", "fit": 1}, "method": "One abrupt interface between two stoichiometric slabs in vacuum, at 0 K, with the film strained to the substrate. Indices are on the axes of each space group's standard setting. Each crystal was relaxed beforehand in r²SCAN+rVV10 in VASP. The learned potential PET-MAD ranked its faces and endings, and with D3 chose the arrangement, and but for magnetic metals and some other magnets set the film's thinning and inner displacements and each slab's far face, which DFT holds as they are. r²SCAN+rVV10 in our DFT code (PAW, 480 eV, dipole correction) relaxed up to 6 Å on each side of the interface, and the same atoms of each slab alone, for up to three pairs of endings. The values are those of the pair with the highest work of separation less the cost of its two cuts, which is the potential's less what the bare slabs gain in DFT. Band edges are those of the unstrained bulk crystals in HSE06, plus any spin–orbit shift from r²SCAN in VASP, lined up by the atoms' potentials in each slab's middle, and followed to the interface along any field there.", "check_against_measurements": {"summary": "The valence offsets were compared with published measurements on 103 pairs, whatever face was measured, and the conduction offsets on 40, many of them derived from measured gaps. They were 0.91 and 0.93 eV off (root mean square). Half of the valence offsets were within 0.38 eV, but 19 missed by over 1 eV, and the worst by 3.9 eV. Sorted afterwards, those with a face that is said to be made neutral by a partly filled plane, or with a warning of a field, did no better than predicting no change, and those with a gap of over 6 eV were about 1.2 eV off. The work and the dipole are unchecked. About a fifth of the library was added after this comparison: most of its magnets, ordered alloys and semimetals, every crystal of over 24 atoms, and those with Pr, Nd or a noble gas.", "properties": {"valence offset": {"bar": "missed, with a mean error in a change of 0.92 eV, against a bar of 0.35 and 1.76 for predicting no change", "least_change_taken_as_resolved": "0.95 eV"}, "conduction offset": {"bar": "missed, with a mean error in a change of 0.70 eV, against a bar of 0.35 and 1.42 for predicting no change", "least_change_taken_as_resolved": "0.95 eV"}}}, "known_limit": "Our DFT code often warns that a k-mesh, which is shifted off Γ, lacks the crystal's symmetry. For 107 bulk crystals with that warning, the HSE06 gaps were within 0.1 eV of VASP's. Its effect on the slabs is untested.", "warnings": ["Only those faces of NbO₂ that have small cells were tried, so it may have one of lower energy.", "Nothing tests how far the two crystals would react in time, or whether this interface could be grown. Other faces, endings or oxygen contents can give very different values."], "caution": "Some of these results are doubtful; see the notes after them.", "substrate": {"formula": "CsS", "space_group": "Immm", "lattice_lengths_A": [5.132, 7.331, 8.886], "face": "(010)", "cells_in_the_ending": 1, "outer_planes_before_relaxing": "S, Cs₂ at 1.1 Å, S at 2.1 Å", "on_the_relaxed_bare_face": "each element's outermost atom lies at a depth of 0.0 Å for S and 1.0 Å for Cs", "hse06_gap_eV": 2.7, "r2scan_rvv10_gap_without_spin_orbit_coupling_eV": 1.91, "spin_orbit_coupling_included": true, "bare_ionisation_energy_eV": 4.1, "bare_electron_affinity_eV": 1.4}, "film": {"formula": "NbO2", "space_group": "I4_1/a", "lattice_lengths_A": [13.685, 13.685, 5.986], "face": "(121)", "cells_in_the_ending": 1, "outer_planes_before_relaxing": "O₂, Nb₂O₂ at 0.5 Å, Nb₂O₂ at 0.8 Å, O₄ at 1.1 Å (the cut goes through a plane of NbO₆, and leaves it partly filled, with O₂)", "on_the_relaxed_bare_face": "each element's outermost atom lies at a depth of 0.0 Å for O and 0.9 Å for Nb", "note": "The lattice lengths are the unstrained crystal's, and the bare levels the strained film's.", "hse06_gap_eV": 1.52, "r2scan_rvv10_gap_without_spin_orbit_coupling_eV": 0.72, "spin_orbit_coupling_included": true, "bare_ionisation_energy_eV": 5.09, "bare_electron_affinity_eV": 3.57}, "fit": "1 cell of NbO₂(121) on 3 of CsS(010), with [1-11] along [10-1], in 136.8 Å² and 348 atoms; the film is strained by +3.2% and +1.2% in the plane and −1.6% along its normal", "values": {"valence_offset_eV": 0.64, "conduction_offset_eV": -0.55, "work_of_separation_J_per_m2": 1.12, "shortest_distance_across_A": 2.29, "interface_dipole_eV": 1.62, "alignment": "straddling (type I), with the lower conduction edge in NbO₂ and the higher valence edge in NbO₂"}, "standard_errors": {}, "definitions": {"valence_offset_eV": "The film's valence edge less the substrate's.", "conduction_offset_eV": "The film's conduction edge less the substrate's.", "work_of_separation_J_per_m2": "The energy to part the interface into two relaxed slabs, with the film still strained.", "shortest_distance_across_A": "The shortest distance between an atom of the substrate and one of the film.", "interface_dipole_eV": "How far joining raises the film's levels against the substrate's, from where a common vacuum level puts them."}, "search": ["the learned potential PET-MAD, with D3's dispersion, relaxed 30 placings of 3 pairs of endings, and has a work of separation of 1.08 J/m² for this one", "CsS ends, before relaxing and in one cell of its face, in S, Cs₂ at 1.1 Å, S at 2.1 Å", "NbO₂ ends, before relaxing and in one cell of its face, in O₂, Nb₂O₂ at 0.5 Å, Nb₂O₂ at 0.8 Å, O₄ at 1.1 Å (the cut goes through a plane of NbO₆, and leaves it partly filled, with O₂)"], "other_endings": ["in the same DFT with NbO₂ ending in O₂, Nb₃O₃ at 0.5 Å, NbO₂ at 0.9 Å, O₃ at 1.2 Å (the cut goes through a plane of NbO₅, and leaves it partly filled, with O₂), which ranks 0.24 J/m² behind: valence offset +0.28 eV, conduction offset −0.90 eV, dipole +2.04 eV and work of separation 0.72 J/m², with a bare ionisation energy of 5.86 eV for NbO₂ and Nb–S nearest across (its joined cell's furthest atom, of O, moved 1.51 Å; less sure, for a field in a slab, next to no gap in the joined cell, states deep in a bare slab's gap, a rearranged joined cell, a rearranged bare slab and the start of a reaction or of mixing)", "in the same DFT with NbO₂ ending in O₂, Nb₂O₂ at 0.5 Å, Nb₂O₂ at 0.8 Å, O₄ at 1.2 Å (the cut goes through a plane of NbO₆, and leaves it partly filled, with O₂), which ranks 0.29 J/m² behind: valence offset +0.21 eV, conduction offset −0.98 eV, dipole +1.13 eV and work of separation 0.69 J/m², with a bare ionisation energy of 5.03 eV for NbO₂ and Nb–S nearest across (its joined cell's furthest atom, of Cs, moved 1.67 Å; less sure, for next to no gap in the joined cell, states deep in a bare slab's gap and a rearranged joined cell)"], "bonding": "shortest distance across 2.29 Å (Nb–S, the film's atom first); contacts within 1.17 times their covalent radii and 0.7 Å of both atoms' shortest: Nb–S 3.7 per nm² at 2.29–2.49 Å, O–Cs 9.5 per nm² at 2.75–3.39 Å", "structure": {"cell_A": [[5.132, 8.886, 0.0], [-10.264, 8.886, 0.0], [0.0, 0.0, 57.6]], "symbols": "S Cs Cs S S Cs Cs S S Cs Cs S S Cs Cs S S Cs Cs S S Cs Cs S S Cs Cs S S Cs Cs S S Cs Cs S S Cs Cs S S Cs Cs S S Cs Cs S S Cs Cs S S Cs Cs S S Cs Cs S O O O Nb O Nb Nb O Nb O O O O O O Nb O Nb O Nb Nb O O O O O O Nb Nb O Nb O Nb O O O O O O Nb O Nb Nb O Nb O O O O O O Nb O Nb Nb O Nb O O O O O O Nb O Nb O Nb Nb O O O O O O Nb Nb O Nb O Nb O O O O O O Nb O Nb Nb O Nb O O O O O O Nb O Nb Nb O Nb O O O O O O Nb O Nb O Nb Nb O O O O O O Nb Nb O Nb O Nb O O O O O O Nb O Nb Nb O Nb O O O O O O Nb O Nb Nb O Nb O O O O O O Nb O Nb O Nb Nb O O O O O O Nb Nb O Nb O Nb O O O O O O Nb O Nb Nb O Nb O O O O O O Nb O Nb Nb O Nb O O O O O O Nb O Nb O Nb Nb O O O O O O Nb Nb O Nb O Nb O O O O O O Nb O Nb Nb O Nb O O O O O O Nb O Nb Nb O Nb O O O O O O Nb O Nb O Nb Nb O O O O O O Nb Nb O Nb O Nb O O O O O O Nb O Nb Nb O Nb O O O", "substrate_atoms": 60, "positions_from_the_learned_potential_A": [[-2.56, 13.33, 7.26], [-5.12, 15.33, 8.2], [-5.12, 11.32, 8.19], [-2.56, 13.32, 9.38], [-5.13, 17.77, 10.77], [-2.56, 10.96, 11.88], [-7.69, 6.81, 11.89], [-5.13, 17.77, 12.89], [-2.57, 13.33, 14.45], [-5.13, 15.42, 15.5], [-5.13, 11.24, 15.5], [-2.57, 13.33, 16.56], [-5.13, 8.89, 18.12], [-2.59, 11.04, 19.09], [-7.7, 6.82, 19.16], [-5.05, 8.83, 20.24], [-2.79, 13.45, 21.78], [-5.39, 15.89, 23.2], [-5.9, 10.92, 22.73], [-2.98, 13.68, 23.83], [-7.69, 13.33, 7.26], [0.01, 6.44, 8.2], [0.01, 2.44, 8.19], [-7.69, 13.32, 9.38], [0.0, 8.88, 10.77], [-7.7, 10.96, 11.88], [2.57, 6.81, 11.89], [0.0, 8.89, 12.89], [-7.7, 13.33, 14.45], [0.0, 6.54, 15.5], [0.0, 2.35, 15.5], [-7.7, 13.33, 16.56], [0.0, 0.0, 18.12], [-7.72, 11.0, 19.11], [2.56, 6.83, 19.13], [-10.24, 8.88, 20.22], [-7.54, 13.52, 21.8], [0.5, 7.8, 23.42], [-0.44, 1.91, 22.76], [1.31, 4.67, 23.33], [-2.56, 4.45, 7.26], [-5.12, 6.44, 8.2], [0.01, 11.32, 8.19], [-2.56, 4.44, 9.38], [-5.13, 8.88, 10.77], [2.57, 10.96, 11.88], [-2.56, 6.81, 11.89], [-5.13, 8.89, 12.89], [-2.57, 4.44, 14.45], [-5.13, 6.54, 15.5], [0.0, 11.24, 15.5], [-2.57, 4.44, 16.56], [0.0, 8.89, 18.12], [2.55, 10.96, 19.14], [-2.45, 6.74, 19.3], [-0.02, 8.99, 20.24], [-1.93, 4.94, 22.91], [-4.92, 6.65, 23.16], [-1.99, 10.51, 23.03], [0.6, 12.33, 24.39], [0.58, 11.62, 50.28], [1.2, 6.61, 50.34], [0.54, 3.88, 49.68], [-1.21, 11.33, 49.35], [-1.88, 13.12, 49.97], [-5.05, 10.91, 49.26], [0.7, 2.0, 49.29], [-8.3, 9.56, 49.67], [2.08, 11.12, 49.29], [-0.67, 9.45, 49.34], [-4.0, 14.79, 49.07], [-1.5, 6.0, 49.33], [-1.21, 1.52, 49.63], [-3.14, 10.65, 49.22], [3.92, 7.57, 48.73], [-3.17, 6.0, 48.46], [-3.72, 7.71, 48.75], [0.47, 5.75, 49.06], [-5.58, 12.59, 48.62], [-5.67, 14.6, 48.41], [-2.0, 14.33, 48.49], [-2.66, 3.79, 48.4], [1.86, 9.68, 48.1], [-5.93, 9.54, 48.26], [2.4, 5.15, 48.02], [-5.04, 5.27, 48.16], [-0.51, 11.16, 47.56], [3.9, 9.2, 47.84], [-8.03, 9.19, 47.67], [-8.44, 11.22, 47.66], [-3.97, 9.37, 47.54], [0.53, 7.17, 47.53], [-0.2, 9.08, 47.43], [-7.18, 7.27, 47.54], [-0.1, 4.4, 47.02], [-2.81, 13.21, 47.07], [-2.0, 8.76, 46.91], [-9.68, 8.55, 46.89], [-2.58, 5.92, 46.68], [-0.77, 12.91, 46.65], [-5.26, 14.8, 46.52], [-4.81, 12.78, 46.57], [1.72, 4.13, 46.56], [-1.27, 1.88, 46.44], [-2.0, 3.79, 46.31], [-3.93, 10.84, 46.23], [-4.62, 8.05, 46.11], [3.12, 8.06, 46.08], [-3.85, 3.48, 45.89], [-6.57, 12.3, 45.93], [-7.2, 9.51, 45.8], [1.28, 7.65, 45.65], [0.52, 9.59, 45.61], [-2.56, 7.41, 45.28], [-6.38, 7.49, 45.39], [-5.83, 5.5, 45.33], [-5.17, 16.46, 45.2], [1.84, 5.57, 45.26], [-1.38, 11.66, 45.03], [1.19, 2.76, 45.02], [-3.2, 15.98, 44.91], [-0.59, 7.04, 44.86], [-3.97, 13.06, 44.57], [-0.68, 2.38, 44.54], [-1.37, 4.28, 44.46], [-7.08, 10.9, 44.37], [-2.7, 9.08, 44.33], [-3.12, 11.07, 44.37], [0.64, 11.09, 44.19], [-0.13, 0.32, 44.22], [-6.07, 15.18, 43.95], [-3.46, 6.27, 43.89], [-5.13, 10.63, 43.85], [2.6, 10.61, 43.79], [1.8, 7.71, 43.52], [-4.1, 14.7, 43.55], [-5.48, 5.85, 43.38], [-5.89, 7.84, 43.4], [-1.52, 6.01, 43.37], [-7.21, 12.63, 43.27], [2.34, 5.65, 43.2], [0.5, 12.73, 43.17], [-8.0, 9.85, 42.9], [-0.27, 9.82, 42.83], [0.5, 5.3, 42.74], [-2.07, 14.18, 42.73], [-0.14, 2.44, 42.48], [1.7, 9.35, 42.49], [-2.75, 11.51, 42.45], [-2.29, 9.49, 42.35], [-6.03, 9.58, 42.34], [-3.97, 16.15, 42.14], [-9.84, 9.23, 42.14], [-1.46, 7.44, 42.08], [-2.11, 4.56, 41.85], [-4.69, 13.49, 41.84], [3.74, 8.83, 41.69], [-3.97, 8.88, 41.67], [-4.63, 5.99, 41.45], [-6.52, 13.11, 41.38], [3.02, 6.18, 41.39], [-0.06, 3.86, 41.19], [-3.8, 3.95, 41.17], [1.81, 10.82, 41.09], [-2.65, 12.98, 41.04], [-5.95, 11.01, 41.05], [1.12, 8.14, 40.79], [-6.58, 8.14, 40.79], [-0.68, 12.49, 40.7], [1.91, 3.59, 40.63], [-1.46, 9.59, 40.36], [-8.44, 7.79, 40.33], [-9.13, 9.69, 40.25], [-4.57, 7.43, 40.16], [-0.19, 5.6, 40.12], [-0.61, 7.6, 40.16], [3.15, 7.61, 39.98], [-2.76, 14.61, 40.01], [-3.56, 11.7, 39.74], [-0.95, 2.8, 39.68], [-2.62, 7.16, 39.64], [-5.15, 16.02, 39.58], [-5.95, 13.12, 39.31], [-1.59, 11.23, 39.34], [2.16, 11.26, 39.17], [-3.38, 4.36, 39.18], [0.99, 2.53, 39.16], [-4.7, 9.16, 39.05], [-5.41, 11.06, 38.99], [3.01, 9.26, 38.96], [-5.49, 6.37, 38.69], [2.24, 6.35, 38.62], [-7.26, 10.71, 38.53], [0.44, 10.71, 38.52], [-7.9, 7.85, 38.27], [-6.06, 14.76, 38.28], [-0.25, 8.04, 38.23], [0.22, 6.02, 38.14], [-3.52, 6.11, 38.12], [-1.46, 12.67, 37.93], [-2.2, 14.64, 37.93], [1.05, 3.97, 37.87], [0.4, 1.08, 37.63], [-2.18, 10.01, 37.63], [-4.02, 14.24, 37.48], [-1.46, 5.41, 37.46], [-2.12, 2.52, 37.24], [-4.01, 9.63, 37.17], [-4.74, 11.59, 37.18], [-7.82, 9.27, 36.98], [3.84, 9.36, 36.96], [-5.95, 16.23, 36.88], [-0.14, 9.5, 36.83], [-3.44, 7.53, 36.84], [-6.64, 13.55, 36.58], [-4.07, 4.66, 36.58], [1.82, 9.02, 36.48], [-5.84, 9.0, 36.42], [1.05, 6.11, 36.15], [-0.8, 13.2, 36.12], [-6.62, 6.22, 36.04], [-2.06, 3.95, 35.95], [-7.95, 11.01, 35.91], [1.9, 4.12, 35.95], [-4.61, 13.02, 35.76], [-0.25, 11.14, 35.8], [-1.05, 8.23, 35.53], [-8.71, 8.21, 35.47], [-0.12, 3.68, 35.42], [-2.64, 12.55, 35.37], [-3.44, 9.65, 35.1], [0.92, 7.75, 35.12], [-5.59, 16.67, 34.96], [-0.87, 0.89, 34.97], [-6.76, 7.94, 34.95], [-2.19, 5.68, 34.84], [-2.9, 7.58, 34.78], [-4.74, 14.67, 34.75], [-2.98, 2.9, 34.48], [-5.51, 11.76, 34.41], [-4.75, 7.23, 34.32], [2.95, 7.23, 34.31], [-0.26, 13.26, 34.06], [-3.55, 11.28, 34.07], [2.26, 4.56, 34.02], [-7.53, 11.43, 33.93], [-1.01, 2.63, 33.91], [1.05, 9.2, 33.72], [0.31, 11.16, 33.72], [-6.71, 9.38, 33.66], [-7.36, 6.49, 33.42], [0.33, 6.54, 33.41], [-1.51, 10.77, 33.27], [1.05, 1.93, 33.25], [-4.74, 16.82, 33.03], [-1.5, 6.16, 32.96], [-2.23, 8.12, 32.97], [-5.31, 5.79, 32.76], [-3.92, 14.77, 32.75], [-3.44, 12.75, 32.67], [2.37, 6.03, 32.61], [-0.93, 4.06, 32.63], [-4.13, 10.08, 32.37], [3.57, 10.07, 32.37], [-5.93, 14.43, 32.27], [-3.33, 5.52, 32.2], [-6.71, 11.52, 31.93], [1.71, 9.73, 31.91], [1.02, 11.63, 31.83], [-9.82, 9.36, 31.74], [-5.44, 7.54, 31.7], [-5.86, 9.53, 31.74], [-2.1, 9.55, 31.55], [2.26, 7.66, 31.59], [1.46, 4.75, 31.32], [-1.07, 13.62, 31.26], [-7.87, 9.09, 31.21], [-0.13, 9.07, 31.15], [-0.93, 6.17, 30.89], [-6.84, 13.16, 30.91], [-3.08, 13.19, 30.74], [-3.5, 15.19, 30.76], [-4.25, 4.47, 30.73], [0.31, 2.21, 30.63], [-0.39, 4.11, 30.57], [-2.26, 11.23, 30.58], [4.64, 8.35, 30.25], [-3.01, 8.28, 30.18], [-2.27, 3.77, 30.03], [-4.82, 12.61, 30.1], [2.25, 9.86, 29.79], [-1.04, 7.78, 29.89], [-5.53, 9.93, 29.8], [-4.99, 7.94, 29.73], [-8.77, 7.97, 29.82], [-6.73, 14.69, 29.5], [2.8, 7.76, 29.46], [-4.22, 5.88, 29.34], [0.39, 11.92, 29.22], [-7.49, 11.93, 29.19], [0.99, 7.31, 29.06], [-6.74, 7.43, 29.04], [-2.12, 13.4, 28.88], [0.93, 2.74, 28.75], [0.22, 4.67, 28.72], [-2.79, 2.45, 28.5], [-1.37, 11.32, 28.7], [-0.88, 9.3, 28.55], [-5.44, 11.39, 28.45], [-8.79, 9.5, 28.43], [-1.65, 6.66, 28.14], [-4.16, 15.57, 28.21], [-3.39, 10.98, 28.13], [-0.99, 2.12, 27.99], [-4.19, 8.09, 27.59], [-5.97, 15.17, 27.66], [3.52, 8.24, 27.57], [-2.19, 14.87, 27.58], [-2.95, 4.22, 27.34], [-3.38, 6.16, 27.47], [0.38, 6.16, 27.28], [-5.6, 13.14, 27.6], [-6.27, 10.07, 26.97], [1.64, 10.29, 27.02], [-5.43, 5.78, 26.77], [2.35, 5.72, 26.87], [1.52, 2.67, 26.65], [-4.19, 9.91, 26.69], [-0.46, 9.75, 26.71], [-1.04, 11.77, 26.78], [3.61, 9.64, 26.1], [-7.6, 7.7, 26.33], [-8.15, 9.4, 26.69], [0.23, 7.82, 26.43], [-3.17, 13.57, 26.43], [-0.39, 4.94, 25.82], [-9.87, 9.33, 25.74], [-2.11, 9.47, 25.96], [-5.43, 14.84, 25.8], [1.65, 4.29, 25.7], [-2.97, 6.15, 25.63], [-2.25, 4.36, 25.1], [-1.27, 13.3, 25.7], [-4.27, 11.02, 25.14], [-4.96, 12.89, 25.73], [-1.61, 2.57, 25.3], [2.95, 8.79, 24.71], [-6.72, 12.59, 25.12]], "relaxed_positions_A": [[-2.56, 13.33, 7.26], [-5.12, 15.33, 8.2], [-5.12, 11.32, 8.19], [-2.56, 13.32, 9.38], [-5.13, 17.77, 10.77], [-2.56, 10.96, 11.88], [-7.69, 6.81, 11.89], [-5.13, 17.77, 12.89], [-2.57, 13.33, 14.45], [-5.13, 15.42, 15.5], [-5.13, 11.24, 15.5], [-2.57, 13.33, 16.56], [-5.13, 8.89, 18.12], [-2.56, 10.99, 19.03], [-7.7, 6.83, 19.18], [-5.07, 8.91, 20.24], [-1.57, 13.25, 21.39], [-4.89, 16.02, 23.17], [-6.95, 10.12, 23.04], [-2.51, 13.5, 23.24], [-7.69, 13.33, 7.26], [0.01, 6.44, 8.2], [0.01, 2.44, 8.19], [-7.69, 13.32, 9.38], [0.0, 8.88, 10.77], [-7.7, 10.96, 11.88], [2.57, 6.81, 11.89], [0.0, 8.89, 12.89], [-7.7, 13.33, 14.45], [0.0, 6.54, 15.5], [0.0, 2.35, 15.5], [-7.7, 13.33, 16.56], [0.0, 0.0, 18.12], [-7.71, 11.08, 19.26], [2.6, 6.71, 19.25], [-10.28, 8.95, 20.22], [-7.14, 13.36, 22.0], [0.43, 7.06, 23.28], [-2.53, 1.22, 22.34], [1.3, 3.93, 22.94], [-2.56, 4.45, 7.26], [-5.12, 6.44, 8.2], [0.01, 11.32, 8.19], [-2.56, 4.44, 9.38], [-5.13, 8.88, 10.77], [2.57, 10.96, 11.88], [-2.56, 6.81, 11.89], [-5.13, 8.89, 12.89], [-2.57, 4.44, 14.45], [-5.13, 6.54, 15.5], [0.0, 11.24, 15.5], [-2.57, 4.44, 16.56], [0.0, 8.89, 18.12], [2.56, 10.98, 18.9], [-2.53, 6.71, 19.3], [0.02, 8.88, 20.23], [-1.83, 4.59, 22.45], [-4.74, 6.61, 23.07], [-2.27, 10.2, 22.78], [0.66, 12.24, 24.16], [0.49, 11.36, 49.95], [1.1, 6.34, 50.0], [0.45, 3.61, 49.34], [-1.31, 11.06, 49.02], [-1.97, 12.85, 49.63], [-5.14, 10.64, 48.93], [0.61, 1.73, 48.95], [-8.39, 9.29, 49.33], [1.99, 10.85, 48.96], [-0.77, 9.18, 49.0], [-4.09, 14.52, 48.74], [-1.59, 5.73, 49.0], [-1.3, 1.25, 49.29], [-3.23, 10.38, 48.88], [3.83, 7.31, 48.39], [-3.26, 5.73, 48.12], [-3.81, 7.45, 48.41], [0.38, 5.48, 48.73], [-5.67, 12.32, 48.29], [-5.76, 14.33, 48.07], [-2.09, 14.06, 48.15], [-2.76, 3.52, 48.07], [1.76, 9.41, 47.77], [-6.03, 9.28, 47.92], [2.3, 4.88, 47.69], [-5.14, 5.0, 47.82], [-0.6, 10.89, 47.23], [3.81, 8.93, 47.5], [-8.12, 8.92, 47.34], [-8.53, 10.95, 47.33], [-4.06, 9.11, 47.21], [0.44, 6.9, 47.19], [-0.29, 8.81, 47.1], [-7.27, 7.0, 47.21], [-0.19, 4.13, 46.68], [-2.9, 12.94, 46.74], [-2.1, 8.49, 46.58], [-9.78, 8.28, 46.55], [-2.67, 5.65, 46.35], [-0.86, 12.64, 46.31], [-5.35, 14.54, 46.19], [-4.9, 12.51, 46.23], [1.63, 3.87, 46.22], [-1.36, 1.61, 46.1], [-2.09, 3.52, 45.98], [-4.02, 10.58, 45.9], [-4.72, 7.79, 45.77], [3.03, 7.8, 45.75], [-3.94, 3.21, 45.56], [-6.66, 12.03, 45.59], [-7.3, 9.24, 45.46], [1.19, 7.39, 45.31], [0.43, 9.33, 45.27], [-2.65, 7.14, 44.94], [-6.47, 7.22, 45.05], [-5.92, 5.23, 45.0], [-5.26, 16.19, 44.86], [1.75, 5.3, 44.93], [-1.47, 11.39, 44.7], [1.1, 2.49, 44.69], [-3.29, 15.72, 44.58], [-0.68, 6.77, 44.52], [-4.06, 12.8, 44.23], [-0.77, 2.11, 44.21], [-1.46, 4.01, 44.13], [-7.17, 10.64, 44.04], [-2.79, 8.81, 44.0], [-3.21, 10.8, 44.03], [0.55, 10.82, 43.85], [-0.23, 0.05, 43.88], [-6.16, 14.91, 43.62], [-3.55, 6.0, 43.56], [-5.22, 10.36, 43.51], [2.51, 10.34, 43.45], [1.71, 7.45, 43.18], [-4.19, 14.44, 43.21], [-5.57, 5.58, 43.04], [-5.98, 7.57, 43.06], [-1.61, 5.74, 43.03], [-7.3, 12.36, 42.93], [2.25, 5.38, 42.86], [0.41, 12.46, 42.83], [-8.09, 9.58, 42.57], [-0.36, 9.55, 42.49], [0.41, 5.03, 42.4], [-2.16, 13.92, 42.4], [-0.23, 2.17, 42.15], [1.6, 9.08, 42.15], [-2.85, 11.24, 42.11], [-2.38, 9.23, 42.02], [-6.12, 9.32, 42.0], [-4.06, 15.88, 41.81], [-9.93, 8.96, 41.81], [-1.55, 7.18, 41.74], [-2.2, 4.29, 41.51], [-4.78, 13.22, 41.5], [3.65, 8.57, 41.36], [-4.06, 8.62, 41.34], [-4.72, 5.73, 41.11], [-6.61, 12.84, 41.05], [2.93, 5.91, 41.06], [-0.16, 3.59, 40.85], [-3.89, 3.68, 40.84], [1.71, 10.55, 40.75], [-2.74, 12.71, 40.7], [-6.04, 10.74, 40.71], [1.03, 7.88, 40.46], [-6.67, 7.87, 40.45], [-0.78, 12.22, 40.36], [1.82, 3.32, 40.29], [-1.55, 9.32, 40.02], [-8.53, 7.53, 40.0], [-9.22, 9.42, 39.92], [-4.66, 7.16, 39.83], [-0.28, 5.33, 39.79], [-0.7, 7.33, 39.82], [3.05, 7.35, 39.64], [-2.85, 14.34, 39.67], [-3.65, 11.44, 39.41], [-1.04, 2.53, 39.34], [-2.72, 6.89, 39.3], [-5.24, 15.75, 39.24], [-6.04, 12.86, 38.97], [-1.68, 10.96, 39.0], [2.07, 10.99, 38.83], [-3.47, 4.1, 38.85], [0.9, 2.27, 38.82], [-4.79, 8.89, 38.72], [-5.5, 10.79, 38.65], [2.92, 8.99, 38.62], [-5.58, 6.1, 38.36], [2.15, 6.08, 38.28], [-7.35, 10.44, 38.19], [0.35, 10.44, 38.19], [-7.99, 7.58, 37.93], [-6.15, 14.49, 37.94], [-0.34, 7.77, 37.9], [0.13, 5.75, 37.81], [-3.61, 5.84, 37.79], [-1.55, 12.41, 37.6], [-2.29, 14.37, 37.6], [0.96, 3.7, 37.53], [0.3, 0.81, 37.3], [-2.27, 9.75, 37.29], [-4.11, 13.98, 37.15], [-1.55, 5.14, 37.13], [-2.21, 2.25, 36.9], [-4.1, 9.37, 36.84], [-4.83, 11.32, 36.84], [-7.91, 9.0, 36.64], [3.75, 9.1, 36.62], [-6.04, 15.96, 36.54], [-0.23, 9.23, 36.49], [-3.53, 7.27, 36.5], [-6.73, 13.29, 36.25], [-4.16, 4.4, 36.24], [1.73, 8.75, 36.15], [-5.93, 8.73, 36.08], [0.96, 5.85, 35.81], [-0.89, 12.94, 35.79], [-6.71, 5.95, 35.71], [-2.15, 3.69, 35.62], [-8.04, 10.74, 35.58], [1.81, 3.85, 35.61], [-4.7, 12.76, 35.43], [-0.34, 10.87, 35.46], [-1.14, 7.96, 35.2], [-8.8, 7.94, 35.13], [-0.21, 3.41, 35.09], [-2.73, 12.28, 35.03], [-3.53, 9.38, 34.76], [0.82, 7.49, 34.79], [-5.68, 16.4, 34.62], [-0.97, 0.62, 34.64], [-6.85, 7.68, 34.61], [-2.29, 5.41, 34.51], [-2.99, 7.31, 34.44], [-4.83, 14.4, 34.41], [-3.07, 2.63, 34.15], [-5.6, 11.49, 34.07], [-4.84, 6.97, 33.98], [2.85, 6.97, 33.98], [-0.35, 12.99, 33.72], [-3.64, 11.01, 33.73], [2.17, 4.29, 33.69], [-7.63, 11.16, 33.59], [-1.1, 2.37, 33.58], [0.95, 8.93, 33.39], [0.22, 10.89, 33.38], [-6.8, 9.11, 33.32], [-7.45, 6.22, 33.09], [0.24, 6.27, 33.08], [-1.6, 10.5, 32.93], [0.96, 1.67, 32.92], [-4.83, 16.55, 32.69], [-1.59, 5.89, 32.63], [-2.32, 7.85, 32.63], [-5.4, 5.53, 32.43], [-4.01, 14.51, 32.41], [-3.53, 12.49, 32.33], [2.28, 5.76, 32.28], [-1.02, 3.79, 32.29], [-4.22, 9.81, 32.04], [3.48, 9.81, 32.03], [-6.02, 14.16, 31.94], [-3.42, 5.26, 31.87], [-6.8, 11.26, 31.6], [1.62, 9.46, 31.58], [0.93, 11.36, 31.49], [-9.91, 9.1, 31.41], [-5.53, 7.27, 31.37], [-5.95, 9.26, 31.4], [-2.19, 9.28, 31.22], [2.17, 7.39, 31.25], [1.37, 4.49, 30.99], [-1.16, 13.35, 30.92], [-7.96, 8.82, 30.88], [-0.22, 8.8, 30.82], [-1.02, 5.9, 30.55], [-6.93, 12.9, 30.58], [-3.18, 12.92, 30.41], [-3.59, 14.92, 30.43], [-4.34, 4.2, 30.4], [0.22, 1.94, 30.3], [-0.48, 3.84, 30.23], [-2.35, 10.97, 30.24], [4.6, 8.02, 29.93], [-3.09, 8.01, 29.85], [-2.35, 3.45, 29.73], [-4.91, 12.34, 29.79], [2.16, 9.51, 29.47], [-1.14, 7.53, 29.55], [-5.55, 9.57, 29.43], [-5.05, 7.58, 29.41], [-8.81, 7.71, 29.4], [-6.92, 14.59, 29.14], [2.64, 7.59, 29.28], [-4.24, 5.57, 29.01], [0.27, 11.63, 28.85], [-7.55, 11.69, 28.86], [0.87, 7.04, 28.74], [-6.75, 7.04, 28.72], [-2.28, 13.12, 28.48], [0.87, 2.45, 28.43], [0.1, 4.4, 28.39], [-2.94, 2.31, 28.11], [-1.56, 11.14, 28.33], [-1.01, 9.07, 28.24], [-5.53, 11.09, 28.12], [-9.04, 9.33, 28.23], [-1.77, 6.41, 27.82], [-4.33, 15.34, 27.78], [-3.47, 10.67, 27.79], [-1.15, 1.84, 27.7], [-4.28, 7.78, 27.28], [-6.08, 14.85, 27.12], [3.39, 7.8, 27.42], [-2.36, 14.69, 27.17], [-3.02, 3.92, 27.05], [-3.48, 5.91, 27.08], [0.27, 5.88, 27.01], [-5.64, 12.91, 27.33], [-6.44, 9.68, 26.72], [1.54, 10.0, 26.73], [-5.5, 5.52, 26.52], [2.19, 5.44, 26.56], [1.33, 2.36, 26.36], [-4.35, 9.59, 26.38], [-0.61, 9.44, 26.4], [-1.16, 11.44, 26.34], [3.54, 9.39, 25.9], [-7.61, 7.26, 25.7], [-8.2, 8.84, 26.51], [0.12, 7.55, 26.14], [-3.29, 13.32, 25.92], [-0.52, 4.75, 25.57], [-10.01, 8.9, 25.66], [-2.28, 9.13, 25.66], [-5.58, 14.57, 25.4], [1.52, 3.92, 25.39], [-2.95, 5.82, 25.28], [-2.17, 4.06, 24.65], [-1.32, 13.06, 25.38], [-4.46, 10.68, 24.75], [-5.06, 12.44, 25.48], [-1.64, 2.21, 24.94], [2.85, 8.4, 24.6], [-6.85, 12.29, 25.0]], "largest_force_eV_per_A": 0.068}, "notes_on_the_results": {"warnings": ["Alone, the slab of NbO₂ has states deep in its gap, as a face that isn't fully reconstructed does. Its bare levels, the dipole and the work may therefore be far from a real surface's, and so may the line-up where the crystals hardly bond.", "The joined cell has next to no gap in r²SCAN, so the offsets depend on how the states there are filled.", "The joined cell has rearranged, moving an atom of Cs in CsS by 2.8 Å, and another search could end elsewhere.", "The crystals have begun to react or mix, and the values include that. These atoms have lost at least half of their shortest bonds to their own crystal, and are bonded to the other: 2 S of CsS (from S to Nb).", "The calculated cell of CsS differs in shape from its measured one by over 5%, so the fit and the strains may not be the real crystal's."]}, "run_times": ["structure search with the learned potential PET-MAD and D3 (348 atoms): 3,274 s on 16 vCPUs (Intel Xeon).", "r²SCAN+rVV10 potentials and edges of a bulk crystal in our DFT code, 2 runs (4 to 48 atoms): 5 to 22 s each on 16 vCPUs (AMD EPYC).", "HSE06 band edges of a bulk crystal in our DFT code (4 atoms): 7 s on 16 vCPUs (AMD EPYC).", "HSE06 band edges of a bulk crystal in our DFT code (48 atoms): 22 s on 60 vCPUs (AMD EPYC).", "r²SCAN+rVV10 relaxation of a slab in our DFT code, 4 runs (348 atoms): 1,100 to 3,861 s each on 60 vCPUs (AMD EPYC, Intel Xeon).", "r²SCAN+rVV10 single point of a slab in our DFT code, 3 runs (348 atoms): 202 to 273 s each on 60 vCPUs (AMD EPYC).", "r²SCAN+rVV10 relaxation of a slab in our DFT code, 4 runs (60 to 288 atoms): 80 to 3,036 s each on 16 vCPUs (AMD EPYC).", "r²SCAN+rVV10 single point of a slab in our DFT code, 4 runs (60 to 288 atoms): 32 to 314 s each on 16 vCPUs (AMD EPYC, Intel Xeon)."]}